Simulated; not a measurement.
{"formula": "In3GaBi", "space_group": "P2_1/m", "property": "electric field gradients and quadrupole couplings", "method": {"name": "r²SCAN+rVV10", "program": "dft", "known_error": "In our tests on 74 crystals, 83 quadrupole couplings of various elements lay typically 10% from the measured ones, and within 25% four times in five, though small ones can be far off."}, "notes": ["The gradients are for atoms at rest. Vzz is the tensor's principal value of largest size. A coupling is the size of eQVzz/h, for the isotope's tabulated quadrupole moment Q (Stone, IAEA, INDC(NDS)-0833, 2021, and for Bi arXiv:2503.19488). A site's number counts its element's sites in the structure's order. The gradients are calculated with harder PAW data than usual, which can change the gradients at elements other than Bi by about a tenth.", "Spin–orbit coupling is left out, which can move the gradients at and beside In and Bi. In our tests it moved some heavy elements' by next to nothing, and Bi's in Bi₂Se₃ by over half."], "caution": "Some of these results are doubtful; see the notes after them.", "structure": {"cell": {"a": 7.502, "b": 4.381, "c": 8.404, "beta": 106.06}, "sites": [["In", "2e", 0.097, 0.25, 0.4316], ["In", "2e", 0.3081, 0.25, 0.9489], ["In", "2e", 0.7075, 0.25, 0.7278], ["Ga", "2e", 0.965, 0.25, 0.0782], ["Bi", "2e", 0.6154, 0.25, 0.293]], "relaxed_in": "r²SCAN+rVV10", "starting_structure": "a calculated one from the Alexandria database"}, "values": {"sites": {"In1": {"Vzz_1e21_V_per_m2": 9.99, "asymmetry": 0.53, "isotope": "115In", "quadrupole_coupling_size_MHz": 186, "highest_NQR_line_MHz": 30.4}, "In2": {"Vzz_1e21_V_per_m2": 2.1, "asymmetry": 0.75, "isotope": "115In", "quadrupole_coupling_size_MHz": 39.3, "highest_NQR_line_MHz": 6.24}, "In3": {"Vzz_1e21_V_per_m2": 2.31, "asymmetry": 0.67, "isotope": "115In", "quadrupole_coupling_size_MHz": 43.1, "highest_NQR_line_MHz": 6.92}, "Ga": {"Vzz_1e21_V_per_m2": 4.43, "asymmetry": 0.42, "isotope": "69Ga", "quadrupole_coupling_size_MHz": 18.3, "highest_NQR_line_MHz": 9.42}, "Bi": {"Vzz_1e21_V_per_m2": -14.8, "asymmetry": 0.95, "Vzz_axis": "along b", "isotope": "209Bi", "quadrupole_coupling_size_MHz": 151, "highest_NQR_line_MHz": 23.3}}}, "ground_state": {"method": "r²SCAN+rVV10", "program": "dft", "energy_above_hull_meV_per_atom": 58, "magnetic_order": "none"}, "notes_on_the_results": {"notes": ["By Löwdin's projections, Bi's p orbital along the axis of Vzz holds 1.07 electrons, and the two across it 1.01 each on average. These counts move charge from anions to cations, so they compare only between sites with like neighbours, and to about 0.03 electron. In our tests an imbalance of under 0.2 electron followed the gradient poorly.", "At In1, In2, In3 and Ga, a coarser mesh of k-points may change the gradient by up to a quarter, or by 0.04 × 10²¹ V/m² where it is small.", "Where the asymmetry is near 1, Vzz's sign and axis say little.", "The remaining notes are on the crystal's structure and ground state.", "Started from a learned potential's guess instead, DFT relaxes the crystal into another form, with space group P2_1/m and 27.51 Å³ per atom, which is 14 meV per atom lower, and which the energy above the hull doesn't count."]}, "run_times": {"this_property": ["r²SCAN+rVV10 single point with electric field gradients, 2 runs (10 atoms, 800 eV cutoff): 97 s (720 k-points) and 2.5 min (1,440 k-points) on 16 vCPUs (AMD EPYC).", "r²SCAN+rVV10 single point (10 atoms, 336 k-points): 18 s on 16 vCPUs (AMD EPYC).", "Together these used 71 vCPU-minutes."]}}